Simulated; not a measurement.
{"formula": "CsNpCuPo3", "space_group": "Cmcm", "property": "band gap", "method": {"name": "HSE06, without phonons or spin–orbit coupling", "program": "dft", "known_error": "In our tests HSE06 left no gap in two magnets that are measured to have one of about 1 eV or more."}, "notes": ["The calculation keeps the crystal's symmetry, so it could miss a gap that needs orbitals or charges to order, or atoms to pair.", "The remaining notes are on the crystal's structure and ground state.", "Nearly all the compounds of Po from which the hull is built are copies of like elements' compounds, so a missing competing phase is likelier than usual.", "A partly filled 5f shell has several states in r²SCAN, and a calculation can end in one that is up to 0.1 eV per atom above the lowest, with another gap and another ranking of the magnetic orders. In our tests, r²SCAN's volumes for metals with moments on uranium, plutonium or americium ran from 6% too small to 15% too large.", "The ground state's moments on neptunium are the spins alone, without the orbital moments that spin–orbit coupling brings. The real moments on neptunium, and their order, may be quite different, and in many such metals they vanish.", "DFT can miss strong correlation in the 5f bands of neptunium, so the real states at the Fermi level may be quite different.", "r²SCAN+rVV10 can give a metal moments that are too large, or that the real one lacks, and can choose the wrong order."], "caution": "Some of these results are doubtful; see the notes after them.", "values": {"band_gap_eV": 0.0}, "structure": {"cell": {"a": 4.436, "b": 16.849, "c": 11.814}, "sites": [["Cs", "4c", 0, 0.2577, 0.25], ["Np", "4a", 0, 0, 0], ["Cu", "4c", 0, 0.538, 0.25], ["Po", "4c", 0, 0.9426, 0.25], ["Po", "8f", 0, 0.3727, 0.559]], "relaxed_in": "r²SCAN+rVV10", "starting_structure": "a calculated one, made by putting other elements into a structure from the Materials Project or the Crystallography Open Database, with its cell estimated from like compounds, by learned potentials and a fit to DFT's volumes"}, "ground_state": {"method": "r²SCAN+rVV10", "program": "dft", "energy_above_hull_meV_per_atom": 48, "band_gap_eV": 0.0, "band_gap_with_spin_orbit_eV": 0.0, "magnetic_order": "antiferromagnetic"}, "notes_on_the_results": {"notes": ["HSE06's state is the lower of two that were found with the d or f orbitals filled differently, by 6 meV per atom.", "The remaining notes are on the crystal's structure and ground state.", "Two compounds that might be among its lowest competing phases, Np₅Po₃ (structure by analogy, space group P6_3/mcm, with 16 atoms in its primitive cell) and Np₂Po₃ (structure by analogy, space group I-42d, with 40 atoms in its primitive cell), went uncalculated, so the energy above the hull may be too low."]}, "run_times": {"this_property": ["HSE06 single point with band energies, 2 runs (24 atoms, 6 k-points, bands at 8 k-points, spin-polarised): 27 to 39 min each on 32 vCPUs (Intel Xeon).", "PBEsol+U single point, 2 runs (24 atoms, 4 k-points, spin-polarised): 69 s to 7.7 min each on 4 vCPUs.", "PBEsol+U search for the lowest filling of the orbitals (24 atoms, 4 k-points, spin-polarised, light settings): 5.4 min on 4 vCPUs (Intel Xeon).", "Together these used 36 vCPU-hours."]}}